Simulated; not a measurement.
{"title": "Selective deposition: binding and first reactions of aniline on α-cristobalite SiO₂(101) with 4.9 OCH₃ per nm²", "notation": "A star marks what is bound to the surface.", "series": [{"series": "Selective deposition: aniline on each surface", "what_changes": "the surface"}, {"series": "Selective deposition: each inhibitor on α-cristobalite SiO₂(101) with 4.9 OCH₃ per nm²", "what_changes": "the inhibitor"}], "method": {"slab": "The slab was cut from the bulk crystal, with two sheets of tetrahedra. Its lowest layers are held at the bulk's places, and their cut bonds are capped with H. Its top was annealed with the learned potential PET-MAD-S 1.6, and r²SCAN+rVV10 then chose among several forms. For this record DFT relaxed all but the 40 held atoms of the slab's 136 (Si₃₂C₈H₃₂O₆₄), in a periodic cell of 12.86 by 12.86 Å at 99° (1.63 nm²) that is 30 Å high.", "dft": "Plane-wave PAW DFT, with a cutoff of 540 eV (around which the plane waves fade out), the Γ point alone, Gaussian smearing of 0.01 eV and a dipole correction. Each gas is one molecule in a box, at the same cutoff. Structures were converged on r²SCAN+rVV10's own forces, to 0.03 eV/Å unless a doubt says otherwise, by our optimiser, in which a learned potential only chooses the next point. Each energy is then a single point with a search for lower electronic states, magnetic ones included. The values in HSE06-D3(BJ), optB88-vdW, rev-vdW-DF2 and ωB97M-V are such single points on r²SCAN+rVV10's structures, and not those methods' own minima or saddles.", "search_for_poses": "Poses of the whole molecule were proposed by the learned potential PET-MAD-S 1.6.0 and another learned potential, from 240 starts and by brief heating. DFT relaxed 6 of the lowest. The bound state is the lowest that stayed whole, of those and of the reactions' own starts, and a lower one may exist.", "search_for_reactions": "The sorts of reaction were chosen by rule, from the molecule's groups and the face's sites. Each was searched with the potential PET-MAD (PET-MAD-S 1.6, learned from r²SCAN without spin), with D3(BJ) added, from many docked starts at a few sites of each kind and from the lowest poses, by climbing from half-made bonds and by driving them. A second search with a learned potential proposed further paths. DFT followed the likeliest paths of the likeliest sorts, going by their tops and by how firmly their products are held. A product is its own path's, and a lower one may lie at another site. A saddle has a negative curvature in DFT, and was followed down on both sides. No barrier was searched for between the gas, the bound state and a path's own start. A lower path, or another reaction altogether, may exist.", "warnings": "The optimiser's points go through the program's interface for dynamics, which can warn of a trajectory's energy whenever the search jumps to an unrelated structure. A real change of electronic state at a given structure shows against its single point, and is then listed as a doubt.", "states": "All of these are r²SCAN+rVV10's, unless a key names another method. An atom's number is its place in the cell, and a bonded neighbour is any atom within about 1.3 times the sum of the covalent radii, which at a saddle can be a mere contact. Energies count from the surface before the step, with any arriving gas far away. An imaginary wavenumber is from DFT's curvature along a direction that the optimiser's model gave, so its size is a lower limit. A slab's gap and edges are those of the whole thin slab at its k-points, surface states and underside included, so they aren't the material's own. Where a molecule has no bound empty level, its LUMO is a state of its box. The dipole is the whole cell's, and is positive where its positive end is on top. Lists of vibrations hold the other atoms still, and so can give a smaller imaginary one. Positions are those of the molecule and the atoms that hold it, with the vacuum along +z."}, "known_errors": ["This method's transition states missed our check against measurements: r²SCAN+rVV10 put 18 of 19, mostly of small molecules on silicon and metals, lower against the gas than experiments do, and was off by 0.38 eV on average (76% of their mean size, or 3.7 decades in a rate at 250 °C), and rev-vdW-DF2 by 0.30 eV (59%). A second check judged r²SCAN+rVV10's mean errors by pass marks that we fixed beforehand. Its measurements are mostly of small molecules, and its desorptions mostly of weakly bound ones, near 200 K. The 55 free-energy barriers to desorption from metals were 22% off, mostly too high, which passes, but is no better than guessing one value for all (rev-vdW-DF2 was 30% off, mostly too low, and misses). Without Au and Ag r²SCAN+rVV10's error is 32%, which would miss. The 31 on bare oxides and graphite were 18% off, which passes (rev-vdW-DF2 was 29% off, and misses). The 20 prefactors of desorption were 1.5 decades off, mostly too high, which only just passes, but is no better than guessing one value for all. The 16 free-energy barriers to a first reaction on metals were 26% off, mostly too low, which misses (rev-vdW-DF2 was 26% off, mostly too low, and misses). The 14 free-energy barriers to a layer's decomposition on metals were 51% off, mostly too high, which misses, and is no better than guessing one value for all (rev-vdW-DF2 was 50% off, and misses). The worst was four times too high, in a perfect layer that left its fragments no free site, and 3 more layers gave no value. The 10 chances that a precursor reacts at a collision were 4.2 decades off, too high in 8, which misses, and is no better than guessing one value for all (rev-vdW-DF2 was 4.0 decades off, too high in 8, and misses). About half of those references are our estimates from the dose that saturates a face, whereas the calculation is for its best site. The 12 chances that H₂ or CH₄ reacts at a collision with a metal were 1.6 decades off, too high in 12, which passes (rev-vdW-DF2 was 1.0 decades off, too high in 10, and passes). The 43 full layers' densities were 27% off, which misses. On metals the outcome was right for 42 of 43 molecules that react on heating, and 18 of 27 that leave whole, which misses. Another 5 of its slowest cases hadn't ended. No rate was checked for a precursor of Mo, Ru or Hf, on a native oxide, or for any precursor on a layer.", "In r²SCAN+rVV10, 39 bound states moved by 0.02 eV on average (1% of the binding), and by 0.2 eV at most. The tops of 34 fastest reactions moved by 0.11 eV (11% of the barrier): four were lower by 0.1 to 0.5 eV, and three were higher, the worst by 0.8 and 1.2 eV. Once a slower reaction's top fell by 0.5 eV, which made it the fastest. Both searches share their potentials and their rules for sites, so they can miss the same path.", "Outside the rates, energies are electronic ones, extrapolated to no smearing, with no zero-point, thermal or entropy terms and no spin–orbit coupling. They hold for this slab and coverage, and the slab's size wasn't varied for this case.", "The face is one ideal slab, without steps, defects or impurities other than any that its description names, and it carries one such molecule in each cell.", "These are calculated steps on ideal slabs, and no forecast of whether or where a film grows, even where the methods agree. A rule that we built on such steps called 22 of 50 published cases of selective deposition rightly (44%), where always saying “no selectivity” gets 25."], "binding": {"value": {"quantity": "adsorption energy, which is negative where it binds. With its sign turned it's the barrier to desorption, if none lies in the way of adsorption", "eV": {"r²SCAN+rVV10": -0.64, "HSE06-D3(BJ)": -0.65, "optB88-vdW": -0.74, "rev-vdW-DF2": -0.56, "ωB97M-V": -0.65}, "agreement": "The slab's 5 methods with dispersion agree on the sign, and span 0.18 eV, or 28% of r²SCAN+rVV10's value."}, "relaxed_poses_above_the_lowest_in_r²SCAN+rVV10_eV": "0.00 (it reacted), 0.05 (it reacted), 0.44, 0.44, 0.44, 0.51. These are the relaxations' own energies, before any search for a lower magnetic state.", "held_by": "2 hydrogen bonds between its H and the face's O", "shortest_distances_Å": {"its H to the face's O": 1.98}, "states": {"the surface alone": {"bonded_neighbours_Å": {"O117": "C121 1.43, Si81 1.62", "O119": "C123 1.43, Si83 1.62"}, "bader_charges_e": {"O117": -1.42, "O119": -1.42}, "gap_eV": {"r²SCAN+rVV10": 6.26, "HSE06-D3(BJ)": 7.03}, "band_edges_from_the_vacuum_eV": {"r²SCAN+rVV10": {"highest_filled": -6.72, "lowest_empty": -0.47}, "HSE06-D3(BJ)": {"highest_filled": -7.58, "lowest_empty": -0.55}}, "dipole_e_Å": 0.75}, "the free molecule": {"bonded_neighbours_Å": {"N137": "H144 1.01, H145 1.01, C138 1.39", "H144": "N137 1.01", "H145": "N137 1.01"}, "bader_charges_e": {"N137": -1.15, "H144": 0.39, "H145": 0.39}, "homo_lumo_gap_eV": {"r²SCAN+rVV10": 4.29, "HSE06-D3(BJ)": 5.05}}, "the bound molecule": {"bonded_neighbours_Å": {"O117": "C121 1.43, Si81 1.62", "O119": "C123 1.43, Si83 1.62", "N137": "H144 1.01, H145 1.01, C138 1.37", "H144": "N137 1.01", "H145": "N137 1.01"}, "bader_charges_e": {"O117": -1.43, "O119": -1.42, "N137": -1.24, "H144": 0.43, "H145": 0.44, "sum over the atoms from the gas": 0.0}, "gap_eV": {"r²SCAN+rVV10": 3.94, "HSE06-D3(BJ)": 4.46}, "dipole_e_Å": 0.31}}, "vibrations": {"method": "r²SCAN+rVV10, harmonic, with imaginary wavenumbers written as negative", "moving_atoms": "C6H7NO2", "zero_point_energy_less_the_reactants_eV": 0.03, "wavenumbers_per_cm": [3598, 3485, 3181, 3159, 3156, 3141, 3134, 1669, 1642, 1610, 1530, 1497, 1378, 1362, 1331, 1194, 1174, 1138, 1068, 1047, 1011, 982, 968, 966, 934, 877, 840, 830, 761, 711, 634, 630, 569, 552, 545, 537, 515, 420, 405, 357, 342, 233, 104, 76, 73, 56, 44, 25]}, "positions_Å": "Si81 7.26 -0.43 12.82; Si83 10.95 -3.60 12.81; O117 7.18 -0.93 14.36; O119 10.71 -4.15 14.32; C121 6.26 -1.87 14.92; C123 11.70 -4.87 15.06; N137 9.57 -1.79 15.87; C138 10.16 -0.84 16.66; C139 11.32 -1.12 17.41; C140 11.88 -0.16 18.24; C141 11.31 1.11 18.35; C142 10.17 1.39 17.61; C143 9.60 0.44 16.77; H144 10.13 -2.57 15.54; H145 8.90 -1.46 15.19; H146 11.77 -2.11 17.33; H147 12.77 -0.41 18.81; H148 11.75 1.85 19.00; H149 9.71 2.37 17.68; H150 8.71 0.68 16.19"}, "reactions": [{"sort": "condensation of its N–H with the face's OMe", "equation": "OMe* + aniline → NHPh* + MeOH", "reacting_bonds": {"where_the_path's_search_began": "in place of an O atom bonded to one C and one Si", "bonds_to_form": ["H145–O99", "N137–Si75"], "bonds_to_break": ["O99–Si75", "H145–N137"]}, "outcome": "One saddle was found on the path.", "values": [{"quantity": "barrier, from the bound molecule to the highest saddle", "eV": {"r²SCAN+rVV10": 1.95, "HSE06-D3(BJ)": 2.06, "optB88-vdW": 1.98, "rev-vdW-DF2": 1.96, "ωB97M-V": 2.02}, "agreement": "The slab's 5 methods with dispersion span 0.11 eV, or 6% of r²SCAN+rVV10's value."}, {"quantity": "energy of the highest saddle, from the reactants apart", "eV": {"r²SCAN+rVV10": 1.31, "HSE06-D3(BJ)": 1.4, "optB88-vdW": 1.24, "rev-vdW-DF2": 1.4, "ωB97M-V": 1.37}, "agreement": "The slab's 5 methods with dispersion agree on the sign, and span 0.16 eV, or 12% of r²SCAN+rVV10's value."}, {"quantity": "reaction energy with all the products on the surface, from the reactants apart", "eV": {"r²SCAN+rVV10": -0.14, "HSE06-D3(BJ)": -0.17, "optB88-vdW": -0.23, "rev-vdW-DF2": -0.04, "ωB97M-V": -0.21}, "agreement": "The slab's 5 methods with dispersion agree on the sign, and span 0.19 eV, or 136% of r²SCAN+rVV10's value."}, {"quantity": "reaction energy with the by-product in the gas, from the reactants apart", "eV": {"r²SCAN+rVV10": 0.25, "HSE06-D3(BJ)": 0.15, "optB88-vdW": 0.19, "rev-vdW-DF2": 0.28, "ωB97M-V": 0.18}, "agreement": "The slab's 5 methods with dispersion agree on the sign, and span 0.13 eV, or 52% of r²SCAN+rVV10's value."}, {"quantity": "desorption energy of the by-product, which includes the surface's relaxation afterwards, with no barrier searched for", "eV": {"r²SCAN+rVV10": 0.39, "HSE06-D3(BJ)": 0.32, "optB88-vdW": 0.42, "rev-vdW-DF2": 0.31, "ωB97M-V": 0.4}, "agreement": "The slab's 5 methods with dispersion agree on the sign, and span 0.11 eV, or 28% of r²SCAN+rVV10's value."}], "states": [{"state": "the path's start", "is": "a minimum", "energy_eV": -0.63, "lengths_Å": {"H145–O99": 3.08, "N137–Si75": 4.15, "O99–Si75": 1.61, "H145–N137": 1.01}, "bonded_neighbours_Å": {"Si75": "O99 1.61, O66 1.62, O51 1.62, O72 1.62", "O99": "C103 1.43, Si75 1.61", "N137": "H145 1.01, H144 1.01, C138 1.38", "H145": "N137 1.01"}, "bader_charges_e": {"Si75": 3.35, "O99": -1.44, "N137": -1.16, "H145": 0.4, "sum over the atoms from the gas": 0.01}, "gap_eV": {"r²SCAN+rVV10": 4.1, "HSE06-D3(BJ)": 4.62}, "dipole_e_Å": 0.4}, {"state": "the saddle", "is": "a saddle", "energy_eV": 1.31, "lengths_Å": {"H145–O99": 1.22, "N137–Si75": 1.9, "O99–Si75": 1.98, "H145–N137": 1.25}, "angles_deg": {"Si75–O99–H145": 74, "N137–H145–O99": 135, "O99–Si75–N137": 72, "H145–N137–Si75": 77}, "imaginary_wavenumber_per_cm": 993, "bonded_neighbours_Å": {"Si75": "O51 1.63, O66 1.64, O72 1.66, O99 1.98, N137 1.90", "O99": "H145 1.22, C103 1.42, Si75 1.98", "N137": "H144 1.02, H145 1.25, C138 1.42, Si75 1.90", "H145": "O99 1.22, N137 1.25"}, "bader_charges_e": {"Si75": 3.32, "O99": -1.27, "N137": -1.47, "H145": 0.55}, "gap_eV": {"r²SCAN+rVV10": 4.41, "HSE06-D3(BJ)": 5.14}, "dipole_e_Å": 0.85}, {"state": "the path's end", "is": "a minimum", "energy_eV": -0.14, "lengths_Å": {"H145–O99": 0.97, "N137–Si75": 1.72, "O99–Si75": 4.46, "H145–N137": 2.26}, "bonded_neighbours_Å": {"Si75": "O51 1.61, O72 1.61, O66 1.62, N137 1.72", "O99": "H145 0.97, C103 1.42", "N137": "H144 1.01, C138 1.41, Si75 1.72", "H145": "O99 0.97"}, "bader_charges_e": {"Si75": 3.33, "O99": -1.14, "N137": -1.58, "H145": 0.58}, "gap_eV": {"r²SCAN+rVV10": 4.41, "HSE06-D3(BJ)": 5.19}, "dipole_e_Å": 0.53}, {"state": "the surface after the step", "is": "a minimum", "lengths_Å": {"N137–Si75": 1.71}, "bonded_neighbours_Å": {"Si75": "O51 1.61, O72 1.62, O66 1.62, N137 1.71", "N137": "H144 1.01, C138 1.40, Si75 1.71"}, "bader_charges_e": {"Si75": 3.33, "N137": -1.58}, "gap_eV": {"r²SCAN+rVV10": 4.33, "HSE06-D3(BJ)": 4.99}, "band_edges_from_the_vacuum_eV": {"r²SCAN+rVV10": {"highest_filled": -5.16, "lowest_empty": -0.83}, "HSE06-D3(BJ)": {"highest_filled": -5.6, "lowest_empty": -0.61}}, "dipole_e_Å": 0.6}, {"state": "the leaving gas", "is": "a molecule of CH₄O", "lengths_Å": {"H145–O99": 0.96}, "bonded_neighbours_Å": {"O99": "H145 0.96, C103 1.42", "H145": "O99 0.96"}, "bader_charges_e": {"O99": -1.11, "H145": 0.56}, "homo_lumo_gap_eV": {"r²SCAN+rVV10": 6.42, "HSE06-D3(BJ)": 7.07}}], "vibrations_at_its_top": {"method": "r²SCAN+rVV10, harmonic, with imaginary wavenumbers written as negative", "moving_atoms": "C7H10NO2Si", "zero_point_energy_less_the_reactants_eV": -0.04, "wavenumbers_per_cm": [3400, 3183, 3177, 3166, 3152, 3144, 3106, 3049, 2977, 1849, 1641, 1627, 1557, 1529, 1504, 1498, 1492, 1478, 1393, 1372, 1285, 1266, 1208, 1191, 1187, 1180, 1109, 1057, 1051, 1020, 994, 975, 921, 910, 866, 839, 812, 760, 728, 713, 686, 649, 630, 574, 546, 543, 518, 443, 422, 353, 347, 299, 249, 221, 200, 189, 158, 134, 108, 91, 54, 52, -996]}, "positions_Å": {"the saddle": "O51 9.44 5.36 11.59; O66 7.23 3.87 12.20; O72 9.51 2.88 12.05; Si75 8.78 4.27 12.60; O99 8.19 5.74 13.78; C103 7.16 5.76 14.76; H108 7.55 5.44 15.74; H111 6.78 6.78 14.84; H114 6.33 5.09 14.50; N137 9.75 4.14 14.22; C138 9.46 3.13 15.18; C139 10.44 2.76 16.10; C140 10.14 1.82 17.08; C141 8.88 1.24 17.15; C142 7.92 1.60 16.22; C143 8.20 2.54 15.24; H144 10.76 4.26 14.11; H145 9.13 5.21 14.36; H146 11.42 3.20 16.04; H147 10.91 1.53 17.79; H148 8.66 0.51 17.92; H149 6.94 1.14 16.24; H150 7.44 2.78 14.50", "the surface after the step": "O51 9.35 5.32 11.36; O66 7.27 3.80 11.93; O72 9.65 2.82 12.18; Si75 8.79 4.17 12.34; N137 8.94 4.74 13.96; C138 8.85 3.91 15.08; C139 9.65 4.15 16.20; C140 9.58 3.31 17.31; C141 8.73 2.21 17.31; C142 7.93 1.98 16.20; C143 7.98 2.82 15.09; H144 9.59 5.50 14.09; H146 10.34 4.99 16.19; H147 10.20 3.52 18.17; H148 8.68 1.56 18.17; H149 7.25 1.13 16.17; H150 7.34 2.63 14.24"}}, {"sort": "scission of its N–H bond", "equation": "aniline → NHPh* + H*, by N–H scission, opening one of the face's Si–O bonds", "reacting_bonds": {"where_the_path's_search_began": "with the molecule's H brought to an O atom bonded to two Si, and its N to a Si atom bonded to four O, across the bond between those", "bonds_to_form": ["H145–O77", "N137–Si83"], "bonds_to_break": ["N137–H145", "O77–Si83"]}, "outcome": "One saddle was found on the path.", "values": [{"quantity": "barrier, from the bound molecule to the highest saddle", "eV": {"r²SCAN+rVV10": 2.17, "HSE06-D3(BJ)": 2.22, "optB88-vdW": 2.14, "rev-vdW-DF2": 2.12, "ωB97M-V": 2.17}, "agreement": "The slab's 5 methods with dispersion span 0.10 eV, or 5% of r²SCAN+rVV10's value."}, {"quantity": "energy of the highest saddle, from the reactants apart", "eV": {"r²SCAN+rVV10": 1.54, "HSE06-D3(BJ)": 1.57, "optB88-vdW": 1.41, "rev-vdW-DF2": 1.55, "ωB97M-V": 1.53}, "agreement": "The slab's 5 methods with dispersion agree on the sign, and span 0.16 eV, or 10% of r²SCAN+rVV10's value."}, {"quantity": "reaction energy with all the products on the surface, from the reactants apart", "eV": {"r²SCAN+rVV10": 0.84, "HSE06-D3(BJ)": 0.85, "optB88-vdW": 0.79, "rev-vdW-DF2": 0.96, "ωB97M-V": 0.79}, "agreement": "The slab's 5 methods with dispersion agree on the sign, and span 0.17 eV, or 20% of r²SCAN+rVV10's value."}], "states": [{"state": "the saddle", "is": "a saddle", "energy_eV": 1.54, "lengths_Å": {"H145–O77": 1.38, "N137–Si83": 1.85, "N137–H145": 1.13, "O77–Si83": 2.35}, "angles_deg": {"N137–H145–O77": 138, "Si83–O77–H145": 65, "H145–N137–Si83": 90, "O77–Si83–N137": 66}, "imaginary_wavenumber_per_cm": 328, "bonded_neighbours_Å": {"O77": "Si53 1.58", "Si83": "O87 1.61, O59 1.62, O119 1.64, N137 1.85", "N137": "H144 1.02, H145 1.13, C138 1.44, Si83 1.85", "H145": "N137 1.13"}, "bader_charges_e": {"O77": -1.56, "Si83": 3.31, "N137": -1.48, "H145": 0.55, "sum over the atoms from the gas": -0.02}, "gap_eV": {"r²SCAN+rVV10": 4.8, "HSE06-D3(BJ)": 5.78}, "dipole_e_Å": 1.1}, {"state": "the path's end", "is": "a minimum", "energy_eV": 0.84, "lengths_Å": {"H145–O77": 0.98, "N137–Si83": 1.73, "N137–H145": 1.78, "O77–Si83": 3.02}, "bonded_neighbours_Å": {"O77": "H145 0.98, Si53 1.60", "Si83": "O119 1.62, O87 1.62, O59 1.63, N137 1.73", "N137": "H144 1.01, C138 1.41, Si83 1.73", "H145": "O77 0.98"}, "bader_charges_e": {"O77": -1.48, "Si83": 3.32, "N137": -1.58, "H145": 0.62, "sum over the atoms from the gas": -0.14}, "gap_eV": {"r²SCAN+rVV10": 4.43, "HSE06-D3(BJ)": 5.17}, "dipole_e_Å": 0.66}]}, {"sort": "a reaction in which the face's O–C bond parts", "equation": "aniline → C₆H₆N(CH₃)* + H*, with what it took from the face in brackets", "reacting_bonds": {"where_the_path's_search_began": "as in a pose that reacted while it was relaxed", "bonds_to_form": ["H144–O117", "N137–C121"], "bonds_to_break": ["O117–C121"], "bonds_free_to_break_or_stay": ["N137–H144"]}, "outcome": "One saddle was found on the path.", "doubts": ["Some of these results are doubtful; see the notes after them."], "values": [{"quantity": "barrier, from the bound molecule to the highest saddle", "eV": {"r²SCAN+rVV10": 2.78, "HSE06-D3(BJ)": 3.05, "optB88-vdW": 2.54, "rev-vdW-DF2": 2.58, "ωB97M-V": 3.13}, "agreement": "The slab's 5 methods with dispersion span 0.59 eV, or 21% of r²SCAN+rVV10's value."}, {"quantity": "energy of the highest saddle, from the reactants apart", "eV": {"r²SCAN+rVV10": 2.15, "HSE06-D3(BJ)": 2.4, "optB88-vdW": 1.8, "rev-vdW-DF2": 2.02, "ωB97M-V": 2.48}, "agreement": "The slab's 5 methods with dispersion agree on the sign, and span 0.68 eV, or 32% of r²SCAN+rVV10's value."}, {"quantity": "reaction energy with all the products on the surface, from the reactants apart", "eV": {"r²SCAN+rVV10": -1.08, "HSE06-D3(BJ)": -1.08, "optB88-vdW": -1.12, "rev-vdW-DF2": -0.97, "ωB97M-V": -1.08}, "agreement": "The slab's 5 methods with dispersion agree on the sign, and span 0.15 eV, or 14% of r²SCAN+rVV10's value."}], "states": [{"state": "the saddle", "is": "a saddle", "energy_eV": 2.15, "lengths_Å": {"H144–O117": 1.59, "N137–C121": 2.28, "O117–C121": 2.21, "N137–H144": 1.04}, "angles_deg": {"C121–O117–H144": 72, "N137–H144–O117": 141, "O117–C121–N137": 67, "H144–N137–C121": 77}, "imaginary_wavenumber_per_cm": 501, "bonded_neighbours_Å": {"O117": "Si81 1.58", "C121": "H129 1.07, H125 1.08, H133 1.08", "N137": "H145 1.01, H144 1.04, C138 1.38", "H144": "N137 1.04"}, "bader_charges_e": {"O117": -1.45, "C121": 0.1, "N137": -1.18, "H144": 0.54, "sum over the atoms from the gas": 0.27}, "gap_eV": {"r²SCAN+rVV10": 2.19, "HSE06-D3(BJ)": 2.9}, "dipole_e_Å": 0.82}, {"state": "the path's end", "is": "a minimum", "energy_eV": -1.08, "lengths_Å": {"H144–O117": 0.98, "N137–C121": 1.46, "O117–C121": 2.98, "N137–H144": 1.83}, "bonded_neighbours_Å": {"O117": "H144 0.98, Si81 1.60", "C121": "H125 1.09, H129 1.09, H133 1.10, N137 1.46", "N137": "H145 1.02, C138 1.40, C121 1.46", "H144": "O117 0.98"}, "bader_charges_e": {"O117": -1.5, "C121": 0.38, "N137": -1.18, "H144": 0.64, "sum over the atoms from the gas": 0.27}, "gap_eV": {"r²SCAN+rVV10": 4.26, "HSE06-D3(BJ)": 4.93}, "dipole_e_Å": 0.61}], "notes_on_the_results": {"doubts": ["Its product is a neutral C₇H₉N with no bond to the face, which could desorb. That wasn't calculated, so its rate isn't that of anything's staying, and leaves out any escape before that product falls back."]}}], "rates": {"about": "Rates are by transition-state theory, from each named method's energies on r²SCAN+rVV10's structures, with a value for each temperature. The spread is the range of the methods' logarithms. rev-vdW-DF2 and optB88-vdW are close kin, so their agreement shows little. Gases are ideal, with their translation, rigid rotation, symmetry number and spin. Calculated vibrations are r²SCAN+rVV10's harmonic ones, of the whole molecule and of the surface's light atoms that it engages. A small imaginary one counts as real, and any under 50 cm⁻¹ is raised to that. Estimated vibrations come from a rule of ours, which turns a gas's rigid motions into soft vibrations and is fitted to calculated ones, so their prefactors are only typical ones. On 919 calculated states, most of them outside that fit, it misses the free energy's thermal part by 12% on average (about 13-fold in a rate at 280 °C), and by far more with bulky ligands, so it's shifted to match a like calculated state where there is one. Every site is taken to cover 0.2 nm², to match the calculated one, to ignore its neighbours and to trap each molecule that strikes it while it's empty. Desorption follows from that by detailed balance. “At once” marks a constant over kT/h, about 10¹³ s⁻¹, where this theory fails and no spread is given. A reaction's rate is how fast an unreacted site is converted for good, if that were its only reaction. A product can fall back until its by-product leaves, or until a further step uses it up, which is assumed to take a second. Only the time that a site spends unreacted is counted, so a rate can exceed that step's. The rate includes the wait for a molecule, so it can't exceed the collisions, and methods that all reach that limit may still differ on the barrier. Tunnelling, other conformers and a weakly bound molecule's free gliding are left out, so the spread isn't the whole error. These are single steps on an ideal face, and not rates of growth.", "celsius": [150, 250, 350, 450], "gas_pressure_Pa": 10, "log10_collisions_with_a_site_per_second": [4.4, 4.4, 4.3, 4.3], "the_whole_molecule": {"vibrations": "calculated", "entropy_of_adsorption_J_per_mol_K_at_250_C_and_1_bar": -167, "desorption": {"log10_prefactor_per_second_at_250_C": 16.9, "arrhenius_activation_energy_eV_at_250_C": {"r²SCAN+rVV10": 0.52, "rev-vdW-DF2": 0.45, "optB88-vdW": 0.63, "HSE06-D3(BJ)": 0.54, "ωB97M-V": 0.53}, "log10_rate_constant_per_second": {"r²SCAN+rVV10": [10.6, 11.8, 12.6, "at once"], "rev-vdW-DF2": [11.5, 12.5, "at once", "at once"], "optB88-vdW": [9.4, 10.9, 11.8, 12.5], "HSE06-D3(BJ)": [10.4, 11.7, 12.5, 13.1], "ωB97M-V": [10.5, 11.7, 12.5, 13.1], "spread": [2.1, 1.6, null, null]}}, "log10_share_of_sites_taken_if_it_did_not_react": {"r²SCAN+rVV10": [-6.2, -7.5, -8.3, -8.9], "rev-vdW-DF2": [-7.0, -8.1, -8.9, -9.4], "optB88-vdW": [-5.0, -6.5, -7.5, -8.2], "HSE06-D3(BJ)": [-6.0, -7.3, -8.2, -8.8], "ωB97M-V": [-6.1, -7.4, -8.2, -8.8], "spread": [2.0, 1.6, 1.4, 1.2]}}, "reactions": [{"equation": "OMe* + aniline → NHPh* + MeOH", "vibrations": "calculated", "over_its_transition_state_from_the_bound_molecule": {"log10_prefactor_per_second_at_250_C": 10.5, "arrhenius_activation_energy_eV_at_250_C": {"r²SCAN+rVV10": 1.84, "rev-vdW-DF2": 1.86, "optB88-vdW": 1.88, "HSE06-D3(BJ)": 1.95, "ωB97M-V": 1.92}, "log10_rate_constant_per_second": {"r²SCAN+rVV10": [-11.4, -7.2, -4.4, -2.3], "rev-vdW-DF2": [-11.6, -7.4, -4.5, -2.5], "optB88-vdW": [-11.8, -7.6, -4.7, -2.6], "HSE06-D3(BJ)": [-12.8, -8.3, -5.3, -3.1], "ωB97M-V": [-12.3, -8.0, -5.0, -2.8], "spread": [1.4, 1.1, 0.9, 0.8]}}, "log10_reverse_rate_constant_per_second": {"r²SCAN+rVV10": [-5.1, -2.1, 0.0, 1.5], "rev-vdW-DF2": [-5.0, -1.9, 0.1, 1.6], "optB88-vdW": [-5.4, -2.3, -0.2, 1.4], "HSE06-D3(BJ)": [-6.6, -3.3, -1.0, 0.6], "ωB97M-V": [-6.8, -3.4, -1.1, 0.6], "spread": [1.8, 1.5, 1.2, 1.0]}, "desorption_of_its_by_product": {"log10_rate_constant_per_second": {"r²SCAN+rVV10": [12.6, "at once", "at once", "at once"], "rev-vdW-DF2": ["at once", "at once", "at once", "at once"], "optB88-vdW": [12.2, 12.9, "at once", "at once"], "HSE06-D3(BJ)": ["at once", "at once", "at once", "at once"], "ωB97M-V": [12.5, "at once", "at once", "at once"]}}, "log10_chance_that_a_colliding_molecule_reacts_before_it_leaves": {"r²SCAN+rVV10": [-22.1, -19.1, -17.0, -15.5], "rev-vdW-DF2": [-23.1, -19.9, -17.7, -16.1], "optB88-vdW": [-21.2, -18.4, -16.5, -15.0], "HSE06-D3(BJ)": [-23.2, -20.0, -17.8, -16.2], "ωB97M-V": [-22.8, -19.7, -17.5, -16.0], "spread": [2.0, 1.6, 1.3, 1.2]}, "log10_rate_per_site_per_second_if_it_were_the_only_reaction": {"r²SCAN+rVV10": [-17.6, -14.7, -12.7, -11.2], "rev-vdW-DF2": [-18.7, -15.5, -13.4, -11.8], "optB88-vdW": [-16.8, -14.0, -12.1, -10.7], "HSE06-D3(BJ)": [-18.7, -15.6, -13.4, -11.9], "ωB97M-V": [-18.4, -15.3, -13.2, -11.6], "spread": [1.9, 1.6, 1.3, 1.2]}}, {"equation": "aniline → NHPh* + H*, by N–H scission, opening one of the face's Si–O bonds", "note": "By r²SCAN+rVV10 at 150 °C its product mostly falls back, so its rate rests on the assumed further step, and would be higher if that is quicker.", "vibrations": "calculated and estimated", "over_its_transition_state_from_the_bound_molecule": {"log10_prefactor_per_second_at_250_C": 10.5, "log10_rate_constant_per_second": {"r²SCAN+rVV10": [-14.8, -10.0, -6.7, -4.3], "rev-vdW-DF2": [-14.1, -9.4, -6.2, -3.9], "optB88-vdW": [-14.5, -9.7, -6.4, -4.1], "HSE06-D3(BJ)": [-15.4, -10.4, -7.1, -4.6], "ωB97M-V": [-14.8, -10.0, -6.7, -4.3], "spread": [1.3, 1.0, 0.9, 0.7]}}, "log10_rate_per_site_per_second_if_it_were_the_only_reaction": {"r²SCAN+rVV10": [-25.2, -23.4, -22.1, -21.1], "rev-vdW-DF2": [-26.7, -24.5, -23.0, -22.0], "optB88-vdW": [-24.7, -22.9, -21.7, -20.8], "HSE06-D3(BJ)": [-25.4, -23.5, -22.2, -21.2], "ωB97M-V": [-24.7, -22.9, -21.7, -20.8], "spread": [2.0, 1.6, 1.3, 1.2]}}, {"equation": "aniline → C₆H₆N(CH₃)* + H*, with what it took from the face in brackets", "vibrations": "calculated and estimated", "over_its_transition_state_from_the_bound_molecule": {"log10_prefactor_per_second_at_250_C": 10.5, "log10_rate_constant_per_second": {"r²SCAN+rVV10": [-22.1, -15.8, -11.6, -8.5], "rev-vdW-DF2": [-19.7, -13.9, -10.0, -7.1], "optB88-vdW": [-19.2, -13.5, -9.6, -6.8], "HSE06-D3(BJ)": [-25.2, -18.4, -13.7, -10.4], "ωB97M-V": [-26.2, -19.2, -14.4, -11.0], "spread": [7.0, 5.7, 4.8, 4.2]}}, "log10_rate_per_site_per_second_if_it_were_the_only_reaction": {"r²SCAN+rVV10": [-28.2, -23.3, -19.9, -17.4], "rev-vdW-DF2": [-26.7, -22.0, -18.8, -16.5], "optB88-vdW": [-24.1, -20.0, -17.1, -15.0], "HSE06-D3(BJ)": [-31.2, -25.7, -21.9, -19.2], "ωB97M-V": [-32.3, -26.5, -22.6, -19.8], "spread": [8.2, 6.5, 5.5, 4.8]}}]}, "run_times": ["placing of the adsorbate's starts, by geometry alone: 6 s on 4 vCPUs (AMD EPYC).", "relaxations with a learned potential, and not DFT, 2 runs (150 atoms): 5 to 53 s each on one shared H100.", "anneals by molecular dynamics, and relaxations with a learned potential, and not DFT, 4 runs (144 to 150 atoms): 40 to 69 s each on one shared H100.", "search for poses with the learned potential PET-MAD-S 1.6.0 and D3 (150 atoms): 3,064 s on 16 vCPUs (AMD EPYC).", "r²SCAN+rVV10 relaxation, with the learned potential PET-MAD choosing the steps, 12 runs (136 to 150 atoms): 61 to 313 s each on 16 vCPUs (AMD EPYC, Intel Xeon).", "r²SCAN+rVV10 single point, with a search for lower electronic states, 16 runs (136 to 150 atoms): 65 to 386 s each on 16 vCPUs (AMD EPYC, Intel Xeon).", "r²SCAN+rVV10 relaxation of a molecule in the DFT code, with the learned potential PET-MAD choosing the steps, 2 runs (6 to 14 atoms): 15 to 25 s each on 8 vCPUs (AMD EPYC).", "r²SCAN+rVV10 single point of a molecule in the DFT code, with a search for lower electronic states, 2 runs (6 to 14 atoms): 26 to 39 s each on 8 vCPUs (AMD EPYC, Intel Xeon).", "search for the step's paths with the learned potential PET-MAD and D3(BJ), 2 runs (150 atoms): 6,277 to 6,514 s each on 16 vCPUs (AMD EPYC).", "first guesses at the step's saddles with the learned potential PET-MAD and D3(BJ), 2 runs (150 atoms): 758 to 1,000 s each on 16 vCPUs (AMD EPYC).", "searches for saddles and their ends with a learned potential, and not DFT, 6 runs (150 atoms): 40 to 290 s each on one shared H100.", "turning groups about their bonds, with no energies, 2 runs: 3 to 5 s each on 4 vCPUs (AMD EPYC).", "checks of the proposed structures with the learned potential PET-MAD and D3(BJ), 2 runs (150 atoms): 316 to 325 s each on 8 vCPUs (AMD EPYC).", "r²SCAN+rVV10 search for saddles and their ends in the DFT code, with the learned potential PET-MAD choosing the steps, 3 runs (150 atoms): 1,031 to 1,272 s each on 32 vCPUs (AMD EPYC, Intel Xeon).", "rev-vdW-DF2 single point of a molecule in the DFT code, with a search for lower electronic states, 2 runs (6 to 14 atoms): 13 to 20 s each on 8 vCPUs (AMD EPYC).", "optB88-vdW single point of a molecule in the DFT code, with a search for lower electronic states, 2 runs (6 to 14 atoms): 12 to 19 s each on 8 vCPUs (AMD EPYC).", "HSE06-D3(BJ) single point of a molecule in the DFT code, with a search for lower electronic states, 2 runs (6 to 14 atoms): 14 to 25 s each on 8 vCPUs (AMD EPYC).", "ωB97M-V single point of a molecule in the DFT code, with a search for lower electronic states, 2 runs (6 to 14 atoms): 33 to 59 s each on 8 vCPUs (AMD EPYC).", "rev-vdW-DF2 single point, with a search for lower electronic states, 2 runs (136 to 150 atoms): 60 to 118 s each on 16 vCPUs (AMD EPYC, Intel Xeon).", "optB88-vdW single point, with a search for lower electronic states, 2 runs (136 to 150 atoms): 57 to 70 s each on 16 vCPUs (AMD EPYC, Intel Xeon).", "HSE06-D3(BJ) single point, with a search for lower electronic states, 2 runs (136 to 150 atoms): 189 to 559 s each on 16 vCPUs (AMD EPYC, Intel Xeon).", "ωB97M-V single point, with a search for lower electronic states, 2 runs (136 to 150 atoms): 488 to 626 s each on 16 vCPUs (AMD EPYC).", "rev-vdW-DF2 single points on 4 structures in the DFT code, with a search for lower electronic states (150 atoms): 223 s on 16 vCPUs (AMD EPYC).", "optB88-vdW single points on 4 structures in the DFT code, with a search for lower electronic states (150 atoms): 687 s on 16 vCPUs (Intel Xeon).", "HSE06-D3(BJ) single points on 4 structures in the DFT code, with a search for lower electronic states (150 atoms): 2,355 s on 16 vCPUs (Intel Xeon).", "ωB97M-V single points on 4 structures in the DFT code, with a search for lower electronic states (150 atoms): 4,711 s on 16 vCPUs (Intel Xeon).", "rev-vdW-DF2 single points on 3 structures in the DFT code, with a search for lower electronic states, 2 runs (150 atoms): 208 to 243 s each on 16 vCPUs (AMD EPYC, Intel Xeon).", "optB88-vdW single points on 3 structures in the DFT code, with a search for lower electronic states, 2 runs (150 atoms): 309 to 483 s each on 16 vCPUs (Intel Xeon).", "HSE06-D3(BJ) single points on 3 structures in the DFT code, with a search for lower electronic states, 2 runs (150 atoms): 1,020 to 2,419 s each on 16 vCPUs (Intel Xeon).", "ωB97M-V single points on 3 structures in the DFT code, with a search for lower electronic states, 2 runs (150 atoms): 2,171 to 2,780 s each on 16 vCPUs (AMD EPYC, Intel Xeon).", "r²SCAN+rVV10 force constants by finite differences in the DFT code, 10 runs (136 to 150 atoms): 221 to 2,249 s each on 16 vCPUs (AMD EPYC, Intel Xeon).", "r²SCAN+rVV10 force constants by finite differences in the DFT code, 2 runs (6 to 14 atoms): 154 to 373 s each on 8 vCPUs (AMD EPYC)."]}